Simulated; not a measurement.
{"formula": "Ba3CoON2", "space_group": "P4/mmm", "property": "magnetic ordering temperature, exchange couplings and magnons", "method": {"name": "r²SCAN fit to collinear orders' energies, with a classical Monte Carlo", "program": "The DFT code and UppASD 6.0.2", "known_error": "On insulators in our tests, it came within a quarter of the measured ordering temperature for 8 of 17, and was mostly too high."}, "notes": ["These values belong to the calculated collinear order, which may well not be the real one, and another order would have others.", "The couplings are from the energies of collinear orders, with the relaxed crystal held. 14 runs were made, in cells of up to 28 atoms. The k-meshes have 32 to 75 points. The order's distortion, which is averaged out of the structure, is left out of these runs too. It lowers the calculated order, so the model can understate that order's stability and its ordering temperature.", "The model leaves out anisotropy, which can hold a collinear order against a small gain.", "The Curie–Weiss temperature is much rougher than an ordering temperature, and can have the wrong sign where couplings compete.", "A coupling's neighbours are the number of such pairs that an atom of its first site has, on average.", "With the same couplings, quantum spins S would have mean-field and Curie–Weiss temperatures (S + 1)/S times as large as these classical ones.", "The remaining notes are on the crystal's structure and ground state.", "r²SCAN can choose the wrong magnetic order, or give one to a crystal that really has none."], "caution": "Some of these results are doubtful; see the notes after them.", "values": {"neel_temperature_K": null, "mean_field_temperature_K": null, "curie_weiss_temperature_K": -28, "model_keeps_the_order": false, "magnon_bandwidth_meV": null, "mean_spins_with_what_they_induce_μB": {"Co": 3.0}, "chief_couplings": [{"pair": "Co–Co", "distance_Å": 4.06, "neighbours": 4, "spins": "25% opposed", "J_meV": 5.11}, {"pair": "Co–Co", "distance_Å": 5.74, "neighbours": 4, "spins": "half opposed", "J_meV": -6.44}, {"pair": "Co–Co", "distance_Å": 9.25, "neighbours": 2, "spins": "opposed", "J_meV": -0.99}]}, "structure": {"cell": {"a": 4.061, "c": 9.248}, "sites": [["Ba", "1a", 0, 0, 0], ["Ba", "2h", 0.5, 0.5, 0.2886], ["Co", "1b", 0, 0, 0.5], ["O", "1c", 0.5, 0.5, 0], ["N", "2g", 0, 0, 0.3087]], "relaxed_in": "r²SCAN", "starting_structure": "a calculated one, made by putting other elements into a structure from the Materials Project or the Crystallography Open Database and relaxing it with the learned potential PET-OMat"}, "ground_state": {"method": "r²SCAN", "program": "dft", "energy_above_hull_meV_per_atom": 24, "magnetic_order": "antiferromagnetic"}, "notes_on_the_results": {"notes": ["They are fitted to E = −Σ J e·e over pairs of unit vectors, so a positive J favours parallel spins. There are 4 couplings, out to 9.2 Å, which take in those of longer bonds. Of the couplings, 1 is too small to tell from none, and taken as none. The fit misses the energies by 0.08 meV per spin, where those energies span 38 meV per spin. One of the orders lies 7.9 meV per spin below the calculated order.", "All of one atom's couplings add up to: Co +12.2 meV. In such a sum each counts as positive where it favours this order. In the model, parallel spins lie 9.7 meV per spin above this order, with the structure held.", "Cooled in UppASD, the model ends in another collinear order, 7.8 meV per spin below this order. That gain is 56.0% of the cooled state's energy. In that state the Co–Co pairs at 4.06 Å that are parallel in this order have a mean cosine of +0.33, and the Co–Co pairs at 5.74 Å that are parallel in this order have a mean cosine of −1.00.", "In a classical Monte Carlo (UppASD) the cooled state orders at 64 K, against 107 K in mean field. Since that state isn't the collinear order that was calculated, neither of its temperatures is given as a value.", "The remaining notes are on the crystal's structure and ground state.", "A non-collinear magnetic order, of which none was calculated, is likely to be lower.", "In its magnetic order, a distortion shifts atoms by up to 0.02 Å, which is averaged out in the structure that is given.", "Without a U, the gap in r²SCAN of a compound with moments on an open d shell can be several times too narrow."]}, "run_times": {"this_property": ["r²SCAN single point, 6 runs (28 atoms, spin-polarised): from 11 s (36 k-points) to 15 s (32 k-points) on 16 vCPUs (AMD EPYC), summing to 78 s.", "r²SCAN single point, 8 runs (14 atoms, spin-polarised): from 13 s (75 k-points) to 24 s (64 k-points) on 4 vCPUs (AMD EPYC), summing to 2.4 min.", "UppASD, classical Heisenberg Monte Carlo temperature scan with the model's ground state (4 spins and 20 couplings per cell, supercells of some thousands of spins): 26 s on 16 vCPUs (AMD EPYC).", "Together these used 37 vCPU-minutes."]}}